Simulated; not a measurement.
{"formula": "BaPd5P2", "space_group": "Immm", "property": "relaxed structure and formation energy", "method": {"name": "r²SCAN", "program": "dft", "known_error": "On compounds other than oxides and halides in our tests, it missed measured formation enthalpies by 0.06 eV per atom and volumes by 1.6% on average. Its competing phases and elements may have used any of our builds. Put on one zero, their energies agreed within 0.13 meV per atom in nine of ten, but about one magnetic run in fifty ended in another state."}, "notes": ["A learned potential took the relaxation's first steps, and DFT finished it. No distortion of lower symmetry was looked for, except any that an order of spins or orbitals brings, so the crystal may be unstable against one.", "The hull is built from a list of measured and predicted phases of these elements, in the same method. Most of those were relaxed by a learned potential and then loosely by DFT, which in a few left the potential's cell as it was.", "In our tests the cohesive energies of 22 transition metals missed by 0.4 eV per atom on average, and a compound carries its elements' errors in proportion.", "The states at the Fermi level are averaged over about 0.1 eV.", "A label such as Pd1 counts that element's sites, in the structure's order.", "The formation energy is relative to bcc Ba, fcc Pd (ferromagnetic in r²SCAN, unlike the real metal; the moments lower that metal by about 10 meV per Pd atom) and black P (measured enthalpies usually start from red P or else from white P, which lies higher).", "Our list of phases has no other structure of this formula, so none was compared."], "values": {"formation_energy_eV_per_atom": -0.71, "energy_above_hull_meV_per_atom": 21, "cohesive_energy_eV_per_atom": 4.37, "band_gap_eV": 0.0, "states_at_fermi_level_per_eV_per_atom": 0.63, "unenhanced_sommerfeld_coefficient_mJ_per_K2_per_mol_of_atoms": 1.5, "density_g_per_cm3": 8.48, "volume_Å3_per_atom": 17.91, "magnetic_order": "none", "dimensions_of_bonding": 3, "is_polar": false, "nearest_neighbours_Å": {"Pd–P": 2.31, "Ba–P": 3.36}, "neighbours": {"Ba": "4 P at 3.36 Å [BaP₄ square, angles 76 to 104°]", "Pd1": "2 P at 2.31 Å (180° apart) and 8 Pd at 2.97 Å", "Pd2": "3 P (1 at 2.35 and 2 at 2.57 Å) and 5 Pd (1 at 2.69, 2 at 2.78 and 2 at 2.97 Å)", "P": "7 Pd (1 at 2.31, 2 at 2.35 and 4 at 2.57 Å) and 2 Ba at 3.36 Å"}, "shortest_distances_of_other_pairs_Å": {"Ba–Pd": 3.4}, "lowest_mixture_of_other_formulas": [{"formula": "BaPd3P", "space_group": "I4_1md", "share_of_atoms": 0.469, "formation_energy_eV_per_atom": -0.837, "structure_is_from": "OQMD"}, {"formula": "BaPd8P4", "space_group": "I4/m", "share_of_atoms": 0.406, "formation_energy_eV_per_atom": -0.676, "structure_is_by_analogy": true}, {"formula": "Pd3P", "space_group": "Pnma", "share_of_atoms": 0.125, "formation_energy_eV_per_atom": -0.509, "structure_is_from": "the Materials Project"}], "energy_above_that_mixture_meV_per_atom": 21}, "structure": {"cell": {"a": 4.166, "b": 6.948, "c": 9.901}, "sites": [["Ba", "2a", 0, 0, 0], ["Pd", "2d", 0.5, 0, 0.5], ["Pd", "8l", 0, 0.1937, 0.3344], ["P", "4j", 0.5, 0, 0.2669]], "relaxed_in": "r²SCAN", "before_relaxation": {"source": "a calculated one from the Open Quantum Materials Database", "space_group": "Immm", "cell": {"a": 4.19, "b": 7.006, "c": 9.979}, "sites": [["Ba", "2a", 0, 0, 0], ["Pd", "2d", 0.5, 0, 0.5], ["Pd", "8l", 0, 0.1943, 0.3357], ["P", "4j", 0.5, 0, 0.2668]]}}, "notes_on_the_results": {"notes": ["Through its 4 P, Ba shares edges with 2 Ba and 4 Pd, and corners with 20 Pd. Through its 2 P, Pd1 shares corners with 4 Ba and 12 Pd (Pd–P–Pd 75 to 115°). Through its 3 P, Pd2 shares edges with 1 Ba and 3 Pd, and corners with 4 Ba and 12 Pd (Pd–P–Pd 75 to 150°).", "The relaxed crystal is itself among the listed phases, one from OQMD.", "No lower state came from starting with parallel spins."]}, "run_times": {"relaxation_and_ground_state": ["The learned potential PET-MAD, first guess at the structure, which DFT may not use (8 atoms): 15 s on 4 vCPUs (AMD EPYC).", "r²SCAN single point, 5 runs (8 atoms): from 10 s (72 k-points, spin-polarised) to 19 s (640 k-points) on 4 vCPUs (AMD EPYC), summing to 74 s.", "r²SCAN relaxation (8 atoms, 288 k-points, 7 steps): 11 s on 16 vCPUs (AMD EPYC).", "r²SCAN single point with band energies (8 atoms, 288 k-points, bands at 244 k-points): 12 s on 16 vCPUs (Intel Xeon).", "Together these used 12 vCPU-minutes."]}}